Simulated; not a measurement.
{"formula": "NaZn2InCl6", "space_group": "C2/c", "property": "electric field gradients and quadrupole couplings", "method": {"name": "r²SCAN+rVV10", "program": "dft", "known_error": "In our tests on 74 crystals, 83 quadrupole couplings of various elements lay typically 10% from the measured ones, and within 25% four times in five, though small ones can be far off."}, "notes": ["The gradients are for atoms at rest. Vzz is the tensor's principal value of largest size. A coupling is the size of eQVzz/h, for the isotope's tabulated quadrupole moment Q (Stone, IAEA, INDC(NDS)-0833, 2021). A site's number counts its element's sites in the structure's order.", "Spin–orbit coupling is left out, which can move the gradients at and beside In. In our tests it moved some heavy elements' by next to nothing, and Bi's in Bi₂Se₃ by over half.", "The remaining notes are on the crystal's structure and ground state.", "The gap of a halide in r²SCAN+rVV10 is typically 25 to 35% too narrow, by our tests."], "caution": "Some of these results are doubtful; see the notes after them.", "values": {"sites": {"Na": {"Vzz_1e21_V_per_m2": -0.91, "asymmetry": 0.02, "isotope": "23Na", "quadrupole_coupling_size_MHz": 2.28, "highest_NQR_line_MHz": 1.14}, "Zn": {"Vzz_1e21_V_per_m2": 3.34, "asymmetry": 0.89, "isotope": "67Zn", "quadrupole_coupling_size_MHz": 9.85, "highest_NQR_line_MHz": 2.65}, "In": {"Vzz_1e21_V_per_m2": 3.02, "asymmetry": 0.79, "isotope": "115In", "quadrupole_coupling_size_MHz": 56.3, "highest_NQR_line_MHz": 8.89}, "Cl1": {"Vzz_1e21_V_per_m2": 12.8, "asymmetry": 0.39, "Vzz_axis": "towards a neighbouring Zn", "isotope": "35Cl", "quadrupole_coupling_size_MHz": 25.3, "highest_NQR_line_MHz": 13.0}, "Cl2": {"Vzz_1e21_V_per_m2": 10.8, "asymmetry": 0.07, "Vzz_axis": "towards a neighbouring Zn", "isotope": "35Cl", "quadrupole_coupling_size_MHz": 21.4, "highest_NQR_line_MHz": 10.7}, "Cl3": {"Vzz_1e21_V_per_m2": -10.9, "asymmetry": 0.87, "Vzz_axis": "at 87° to its shortest bond (to Zn)", "isotope": "35Cl", "quadrupole_coupling_size_MHz": 21.5, "highest_NQR_line_MHz": 12.0}}}, "structure": {"cell": {"a": 12.982, "b": 12.929, "c": 6.452, "beta": 96.49}, "sites": [["Na", "4e", 0, 0.2086, 0.25], ["Zn", "8f", 0.2008, 0.0869, 0.7888], ["In", "4e", 0, 0.5965, 0.25], ["Cl", "8f", 0.1175, 0.2176, 0.6235], ["Cl", "8f", 0.1281, 0.3872, 0.1875], ["Cl", "8f", 0.1522, 0.0682, 0.123]], "relaxed_in": "r²SCAN+rVV10", "starting_structure": "a calculated one from the Alexandria database"}, "ground_state": {"method": "r²SCAN+rVV10", "program": "dft", "energy_above_hull_meV_per_atom": 41, "magnetic_order": "none"}, "notes_on_the_results": {"notes": ["By Löwdin's projections, Cl1's p orbital along the axis of Vzz holds 1.77 electrons, and the two across it 1.94 each on average; Cl2's p orbital along the axis of Vzz holds 1.79 electrons, and the two across it 1.91 each on average; Cl3's p orbital along the axis of Vzz holds 1.98 electrons, and the two across it 1.85 each on average. These counts move charge from anions to cations, so they compare only between sites with like neighbours, and to about 0.03 electron. In our tests an imbalance of under 0.2 electron followed the gradient poorly.", "Where the asymmetry is near 1, Vzz's sign and axis say little."]}, "run_times": {"this_property": ["r²SCAN+rVV10 single point with electric field gradients (20 atoms, 75 k-points): 19 s on 16 vCPUs (Intel Xeon).", "r²SCAN+rVV10 single point (20 atoms, 75 k-points): 20 s on 16 vCPUs (Intel Xeon).", "Together these used 10 vCPU-minutes."]}}